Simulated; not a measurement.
{"formula": "La7BiBr12", "space_group": "R-3m", "property": "relaxed structure and formation energy", "method": {"name": "r²SCAN+rVV10", "program": "dft"}, "notes": ["DFT took every step of the relaxation. No distortion of lower symmetry was looked for, except any that an order of spins or orbitals brings, so the crystal may be unstable against one.", "The values with spin–orbit coupling rest on a further run, with no atom moved. All the others leave it out.", "The hull is built from a list of measured and predicted phases of these elements, in the same method. Most of those were relaxed by a learned potential and then loosely by DFT, which in a few left the potential's cell as it was.", "Without spin–orbit coupling, which lowers free atoms of Tl, Pb, Bi and Po, the cohesive energy is too high.", "The states at the Fermi level are averaged over about 0.1 eV.", "A label such as La1 counts that element's sites, in the structure's order.", "Our list of phases has no other structure of this formula, so none was compared."], "caution": "Some of these results are doubtful; see the notes after them.", "values": {"formation_energy_eV_per_atom": -1.934, "energy_above_hull_meV_per_atom": 75, "cohesive_energy_eV_per_atom": 4.43, "band_gap_eV": 0.0, "states_at_fermi_level_per_eV_per_atom": 0.25, "unenhanced_sommerfeld_coefficient_mJ_per_K2_per_mol_of_atoms": 0.59, "density_g_per_cm3": 5.9, "volume_Å3_per_atom": 30.12, "magnetic_order": "none", "formation_energy_with_spin_orbit_eV_per_atom": -1.929, "band_gap_with_spin_orbit_eV": 0.0, "states_at_fermi_level_with_spin_orbit_per_eV_per_atom": 0.25, "dimensions_of_bonding": 3, "is_polar": false, "nearest_neighbours_Å": {"La–Br": 3.05, "La–Bi": 3.5}, "neighbours": {"La1": "6 Br at 3.08 Å and 6 La at 3.55 Å", "La2": "7 Br at 3.05 to 3.44 Å, 1 Bi at 3.50 Å and 2 La at 3.55 and 3.67 Å", "Bi": "6 La at 3.50 Å [octahedron]", "Br1": "4 La (2 at 3.05 and 2 at 3.44 Å, the nearest two 111° apart)", "Br2": "4 La (1 at 3.08, 2 at 3.09 and 1 at 3.17 Å)"}, "lowest_mixture_of_other_formulas": [{"formula": "La2Br5", "space_group": "P2_1/m", "share_of_atoms": 0.739, "formation_energy_eV_per_atom": -2.213, "structure_is_from": "the Materials Project"}, {"formula": "La5Bi3Br", "space_group": "P6_3/mcm", "share_of_atoms": 0.15, "formation_energy_eV_per_atom": -1.305, "structure_is_from": "the Materials Project"}, {"formula": "LaBr", "space_group": "P6_3/mmc", "share_of_atoms": 0.111, "formation_energy_eV_per_atom": -1.605, "structure_is_by_analogy": true}], "energy_above_that_mixture_meV_per_atom": 75}, "structure": {"cell": {"a": 15.663, "c": 8.506}, "sites": [["La", "3a", 0, 0, 0], ["La", "18h", 0.1036, 0.8964, 0.2545], ["Bi", "3b", 0, 0, 0.5], ["Br", "18g", 0.2652, 0, 0.5], ["Br", "18h", 0.1072, 0.8928, 0.8823]], "relaxed_in": "r²SCAN+rVV10", "before_relaxation": {"source": "a guess, made by putting other elements into a known structure and scaling its cell", "space_group": "R-3", "cell": {"a": 15.496, "c": 10.441}, "sites": [["La", "3a", 0, 0, 0], ["La", "18f", 0.044, 0.1663, 0.3481], ["Bi", "3b", 0, 0, 0.5], ["Br", "18f", 0.0231, 0.5855, 0.1628], ["Br", "18f", 0.0474, 0.178, 0.8383]]}}, "notes_on_the_results": {"notes": ["The crystal's relaxation began in space group R-3 with 20 atoms in the primitive cell, and ended within 0.03 Å of the higher symmetry of space group R-3m.", "Through its 6 Br, La1 shares faces with 6 La. Through its 7 Br, La2 shares faces with 2 La, edges with 2 La, and corners with 10 La. That count leaves out Bi.", "Started from a learned potential's guess instead, DFT relaxes the crystal into another form, which isn't clearly lower.", "The formation energy is relative to double hcp La, rhombohedral Bi and solid Br₂.", "No lower state came from starting with parallel spins."], "on_the_method": {"known_error": "On compounds with a large volume per atom in our tests, it missed measured formation enthalpies by 0.06 eV per atom and volumes by 1.7% on average. Its competing phases and elements may have used any of our builds. Put on one zero, their energies agreed within 0.13 meV per atom in nine of ten, but about one magnetic run in fifty ended in another state."}}, "run_times": {"relaxation_and_ground_state": ["The learned potential PET-MAD, first guess at the structure, which DFT may not use (20 atoms): 9 s on 4 vCPUs (Intel Xeon).", "r²SCAN+rVV10 single point, 18 runs: from 6 s (20 atoms, 3×3×3 k-mesh, spin-polarised) to 3.6 min (80 atoms, 16 k-points, spin-polarised, light settings) on 16 vCPUs, summing to 11 min.", "r²SCAN+rVV10 single point, 2 runs (20 atoms, light settings): 15 s (3×3×3 k-mesh) and 18 s (32 k-points) on 4 vCPUs (Intel Xeon).", "r²SCAN+rVV10 relaxation, 7 runs (20 atoms): from 5 s (3×3×3 k-mesh, 2 steps) to 5.3 min (150 k-points, spin-polarised, 6 steps) on 16 vCPUs, summing to 12 min.", "r²SCAN+rVV10 single point with band energies (20 atoms, 80 k-points, bands at 66 k-points): 29 s on 16 vCPUs (Intel Xeon).", "r²SCAN+rVV10 single point with density of states (20 atoms, 32 k-points, 256-point k-mesh for the density of states): 23 s on 16 vCPUs (Intel Xeon).", "r²SCAN+rVV10+SOC single point with density of states (20 atoms, 32 k-points, 256-point k-mesh for the density of states): 2.4 min on 16 vCPUs (Intel Xeon).", "Together these used 7.0 vCPU-hours."]}}